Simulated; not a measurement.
{"formula": "Mn2Pd7Au2", "space_group": "Imm2", "property": "Bader charges", "method": {"name": "r²SCAN, with Bader's analysis of the density", "program": "our DFT code", "known_error": "In our tests on over 100 crystals, our DFT code's and VASP's mean charges of an element differed by 0.01 e in the median, and by about 0.3 e at most, in perchlorates, where our DFT code's match a calculation with all the electrons."}, "notes": ["Sites are numbered by element in the order of the structure's list, and are given only where an element's atoms differ by 0.05 e or more.", "A Bader charge is not an oxidation state: in a salt it's usually smaller, and in an alloy it also counts how the atoms share the space.", "Our own script averages the atoms' charges, and gives any maximum of the density on a bond between two like atoms of a non-metal or metalloid to those atoms.", "Electrons between the atoms, as in an electride, count as an atom's unless the density has a maximum there.", "The values leave out spin–orbit coupling.", "The remaining notes are on the crystal's structure and ground state.", "r²SCAN can give a metal moments that are too large, or that the real one lacks, and can choose the wrong order."], "structure": {"cell": {"a": 4.179, "b": 12.03, "c": 6.929}, "sites": [["Mn", "4d", 0, 0.1984, 0], ["Pd", "2a", 0, 0, 0.193], ["Pd", "4d", 0, 0.1534, 0.4943], ["Pd", "4d", 0, 0.3419, 0.7125], ["Pd", "4d", 0, 0.3441, 0.2812], ["Au", "2a", 0, 0, 0.8006], ["Au", "2b", 0, 0.5, 0.9905]], "relaxed_in": "r²SCAN", "starting_structure": "a calculated one from the Alexandria database"}, "values": {"mean_charges_e": {"Mn": 0.96, "Pd": -0.21, "Au": -0.23}, "charges_of_unlike_sites_e": {"Pd1": -0.14, "Pd2": -0.14, "Pd3": -0.29, "Pd4": -0.24, "Au1": -0.3, "Au2": -0.17}, "mean_basin_volumes_Å3": {"Mn": 10.6, "Pd": 16.6, "Au": 18.4}}, "ground_state": {"method": "r²SCAN", "program": "our DFT code", "energy_above_hull_meV_per_atom": 87, "magnetic_order": "antiferromagnetic"}, "run_times": {"this_property": ["Our DFT code, r²SCAN single point with Bader charges (11 atoms, 480 k-points, spin-polarised): 80 s on 16 vCPUs (AMD EPYC)."]}}